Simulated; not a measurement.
{"title": "Ligand swap with a co-reactant, on α-cristobalite SiO₂(101) with 4.9 single silanols per nm²: first TaF₅ monomer binds at O–H and loses F as HF; and in this step AlEt₃ monomer swaps Et for the grafted group's F", "sort": "ligand swap with a co-reactant", "process": "Steps of this sort occur in a co-reactant's half-cycle of atomic layer deposition. These molecules and this surface are one of many combinations that were calculated for comparison, and need not be a working process.", "equation": "O–TaF₄* + AlEt₃ → O–TaEtF₃* + AlEt₂F", "notation": "A star marks what is bound to the surface. The atoms before a grafted atom count the surface's hydrogens that its ligands have taken, and it may be bonded to more. Et is ethyl. AlEt₃ arrives as a monomer. Such compounds can form dimers or chains, and the energies leave out what it takes to part those.", "surface": "α-cristobalite SiO₂(101) with 4.9 single silanols per nm², carrying the product of O–H* + TaF₅ → O–TaF₄* + HF. Its Ta atom is bonded to one O and one OH of the face's own", "molecules": ["TaF₅, tantalum pentafluoride", "AlEt₃, triethylaluminium"], "series": [{"series": "on α-cristobalite SiO₂(101) with 4.9 single silanols per nm²: first TaL₅ binds at O–H and loses L as HL; and in this step AlEt₃ monomer swaps Et for the grafted group's L", "what_changes": "the ligand L", "here": "F"}, {"series": "on α-cristobalite SiO₂(101) with 4.9 single silanols per nm²: first TaF₅ monomer binds at O–H and loses F as HF; and in this step a molecule swaps Et for the grafted group's F", "what_changes": "the molecule", "here": "AlEt₃ monomer"}], "method": {"slab": "The slab was cut from the bulk crystal, with two sheets of tetrahedra. Its lowest layers are held at the bulk's places, and their cut bonds are capped with H. Its top was annealed with the learned potential PET-MAD-S 1.6, and r²SCAN+rVV10 then chose among several forms. The cell has r²SCAN+rVV10's own lattice constants. For this record DFT relaxed all but the 40 held atoms of the slab's 116 (TaSi₃₂H₁₅O₆₄F₄), in a periodic cell of 12.86 by 12.86 Å at 99° (1.63 nm²) that is 27.5 Å high. Any DFT that went into making the slab beforehand, as for its lattice constants, was done in our DFT code, another plane-wave PAW code.", "dft": "Plane-wave PAW DFT in VASP 6.6.1, with a cutoff of 500 eV, the Γ point alone, Gaussian smearing of 0.01 eV and a dipole correction. Each gas is one molecule in a box, at the same cutoff. The PAW datasets are VASP's Al, C_GW_new, F_GW_new, H_GW, O_GW_new, Si and Ta_sv_GW, whose projectors are applied in real space on slabs. Structures were converged on r²SCAN+rVV10's own forces, to 0.03 eV/Å unless a doubt says otherwise, by our optimiser, in which a learned potential only chooses the next point, or for some of this step's minima by a preconditioned L-BFGS on DFT's forces alone. Each energy is then a single point from a fresh start, with its total moment held at a whole number. Where a closed shell on a slab had orbitals that polarise easily, or a narrow gap, a start with opposed moments was tried too, and a triplet if that won, if the gap was narrow or, in r²SCAN+rVV10, if one atom had filled and empty levels close together. A molecule with a small gap was tried at other total moments. Other methods began from r²SCAN+rVV10's moments, and on a slab kept an open shell's total. The lowest state is given, and that search can miss a lower one. The values in HSE06-D3(BJ), rev-vdW-DF2 and RPBE are such single points on r²SCAN+rVV10's structures, and not those methods' own minima or saddles. RPBE has no dispersion term, so can put a state that dispersion binds, as it does a large adsorbed molecule, far too high. Short launches in RPBE start each run, seed its spins, and print the charges of r²SCAN+rVV10's orbitals, which they then hold still. Their energies and forces, of which VASP can warn, aren't used.", "search": "Paths were searched with the potential PET-MAD (PET-MAD-S 1.6, learned from r²SCAN without spin), with D3(BJ) added. From 4 choices of reacting atoms it relaxed 224 poses with the bonds half made, tried to climb from 35 of them to saddles, and drove the bonds from 20 other starts, and found 11 paths, repeats included. A second learned potential made 188 further searches for saddles and relaxed 200 poses of the adsorbed gas. 10 of the lowest paths were then tried in DFT. The record gives one that runs downhill from the gas if there is one, and otherwise the lowest, preferring those without side reactions. Each saddle has a negative curvature in DFT, and was followed down on both sides. A lower path, or another reaction altogether, may exist. Any barrier between the gas and the path's start wasn't searched for in DFT. For the adsorbed gas, DFT also began from a like step's form, with this step's elements put in and relaxed on a learned potential.", "zero_point_terms": "They are harmonic, from the vibrations of 15 atoms at and around the reacting bonds, with all the others held. Each is for r²SCAN+rVV10's own states, and needn't suit a method whose value is between others. None is given for a value whose free molecule isn't wholly among those atoms. DFT's are from central differences of 0.03 Å, which soften the turning of an X–H, so that a free H₂'s or HF's reads up to about 200i cm⁻¹. "}, "known_errors": ["This sort of step hasn't been checked against measurements. Where 17 of our saddles' energies from the gas were set against experiments, mostly for small molecules on silicon and metals, r²SCAN+rVV10 was off by 0.38 eV on average (70% of their mean size), and too low in 16. On the same structures the error was 0.30 eV (55%) in rev-vdW-DF2, 0.28 eV (51%) in RPBE. These checks, and any counts of repeated searches, are from calculations in our DFT code, another code. On our DFT code's structures for 81 cases, VASP's barriers and energies differed from that code's by a mean 0.016 eV in r²SCAN+rVV10 (1.4% of their mean size), by 0.009 eV or less in HSE06-D3(BJ) and RPBE (under 1%), and by 0.031 eV in rev-vdW-DF2 (3%). In the 38 quickest of 64 cases that were repeated whole, r²SCAN+rVV10's values differed by a median 0.013 eV (1%). But three of those searches ended with another path or site, and had values up to fourfold, or 1.5 eV, apart.", "In 97 random steps of this kind, searched with one potential, a second search with twice the tries found a path more than 0.1 eV lower, or one with no barrier, in 16, where barriers averaged 0.9 eV. Three slower ones hadn't ended, and neither search can find a mechanism that wasn't among its routes.", "In our DFT code, a finer k-mesh moved barriers and reaction energies by under 0.01 eV on average (under 1%), and by 0.17 eV at most.", "Energies are electronic ones, extrapolated to no smearing, with no zero-point, thermal or entropy terms and no spin–orbit coupling. They hold for this slab and coverage, and the slab's size wasn't varied for this case."], "doubts": ["Some of these results are doubtful; see the notes after them."], "reacting_bonds": {"site_and_mechanism": "through a ring of four atoms", "bonds_to_form": ["Ta112–C119", "Al117–F114"], "bonds_to_break": ["C119–Al117"], "bonds_free_to_break_or_stay": ["Ta112–F114"]}, "outcome": "One saddle was found on the path. The path's largest rise is from the path's end to the products apart.", "values": [{"quantity": "barrier", "definition": "The energy of the saddle less that of the adsorbed complex. The path itself starts 0.52 eV above the latter, and no barrier between those two was calculated.", "eV": null}, {"quantity": "saddle's energy from the gas", "definition": "The energy of the saddle less that of the reactants apart. It's negative where the saddle lies below the gas's level.", "eV": {"r²SCAN+rVV10": -0.74, "HSE06-D3(BJ)": -0.75, "rev-vdW-DF2": -0.6, "RPBE": 0.44}, "agreement": "The slab's 3 methods with dispersion agree on the sign, and span 0.15 eV, or 20% of r²SCAN+rVV10's value. RPBE, without dispersion, has the opposite sign to r²SCAN+rVV10."}, {"quantity": "reverse barrier", "definition": "The energy of the saddle less that of the path's end.", "eV": {"r²SCAN+rVV10": 0.61, "HSE06-D3(BJ)": 0.62, "rev-vdW-DF2": 0.54, "RPBE": 0.54}, "agreement": "The slab's 3 methods with dispersion span 0.08 eV, or 13% of r²SCAN+rVV10's value.", "zero_point_term_to_add_eV": {"r²SCAN+rVV10": -0.01}}, {"quantity": "largest rise", "definition": "Each method's own largest rise from one state to a later one, between the reactants and the products, among the states that it calculated. In r²SCAN+rVV10 it's from the path's end to the products apart.", "eV": {"r²SCAN+rVV10": 1.54, "HSE06-D3(BJ)": 1.38, "rev-vdW-DF2": 1.28, "RPBE": 0.44}, "agreement": "The slab's 3 methods with dispersion span 0.26 eV, or 17% of r²SCAN+rVV10's value."}, {"quantity": "adsorption energy", "definition": "The energy of the adsorbed complex less that of the reactants apart. It's negative where the gas binds, before it reacts. Only places near the reacting sites were searched.", "eV": {"r²SCAN+rVV10": -1.34, "HSE06-D3(BJ)": -1.34, "rev-vdW-DF2": -1.15, "RPBE": 0.07}, "agreement": "The slab's 3 methods with dispersion agree on the sign, and span 0.19 eV, or 14% of r²SCAN+rVV10's value. RPBE, without dispersion, has the opposite sign to r²SCAN+rVV10."}, {"quantity": "reaction energy", "definition": "The energy of the products apart less that of the reactants apart. It's negative where the step releases energy. The surface after was relaxed from this path's end, and may not be in its lowest form.", "eV": {"r²SCAN+rVV10": 0.19, "HSE06-D3(BJ)": 0.01, "rev-vdW-DF2": 0.12, "RPBE": 0.06}, "agreement": "The slab's 3 methods with dispersion agree on the sign, and span 0.18 eV, or 95% of r²SCAN+rVV10's value. RPBE, without dispersion, has the same sign as r²SCAN+rVV10."}, {"quantity": "reaction energy to the lowest product found", "definition": "The same equation's energy, to the lowest product of a separate search over sites and conformers, which a learned potential proposed and DFT relaxed. No path to that product was calculated. This case's series take this value. Its route or site, before it relaxed: through a ring of four atoms. In it Ta112 is bonded to F116, F115, O98, F114, C119 and O104; C119 is bonded to H123, H124, C118 and Ta112.", "eV": {"r²SCAN+rVV10": -0.36, "HSE06-D3(BJ)": -0.4, "rev-vdW-DF2": -0.35, "RPBE": -0.25}, "agreement": "The slab's 3 methods with dispersion agree on the sign, and span 0.05 eV, or 14% of r²SCAN+rVV10's value. RPBE, without dispersion, has the same sign as r²SCAN+rVV10."}, {"quantity": "reaction energy before anything leaves", "definition": "The energy of the path's end less that of the reactants apart.", "eV": {"r²SCAN+rVV10": -1.35, "HSE06-D3(BJ)": -1.36, "rev-vdW-DF2": -1.15, "RPBE": -0.1}, "agreement": "The slab's 3 methods with dispersion agree on the sign, and span 0.21 eV, or 16% of r²SCAN+rVV10's value. RPBE, without dispersion, has the same sign as r²SCAN+rVV10."}, {"quantity": "desorption energy of what leaves", "definition": "The energy of the products apart less that of the path's end. It includes the surface's relaxation afterwards, and no barrier to it was searched for.", "eV": {"r²SCAN+rVV10": 1.54, "HSE06-D3(BJ)": 1.38, "rev-vdW-DF2": 1.27, "RPBE": 0.16}, "agreement": "The slab's 3 methods with dispersion agree on the sign, and span 0.27 eV, or 18% of r²SCAN+rVV10's value. RPBE, without dispersion, has the same sign as r²SCAN+rVV10."}], "rate_constants": {"about": "log₁₀ of rates in s⁻¹ over one saddle at one site, by harmonic transition-state theory. Each takes its method's energies, and r²SCAN+rVV10's quantum vibrations of the atoms that the zero-point terms cover, with those under 50 cm⁻¹ raised to that. The spread is that of the methods with dispersion. It isn't the whole error, since tunnelling, other paths, anharmonic motion and the other atoms' entropy are left out. None is given where a barrier is too low for the theory, or from a molecule that the method binds by under 3kT. They haven't been checked against measurements, and aren't rates of growth or etching.", "tables": [{"of": "Backwards from the path's end over the saddle. The molecule can desorb instead, so this doesn't rank gases by how readily they react.", "rates": [{"celsius": 100, "log10_per_second": {"r²SCAN+rVV10": 4.4, "HSE06-D3(BJ)": 4.4, "rev-vdW-DF2": 5.3, "RPBE": 5.4}, "spread_in_decades": 0.9}, {"celsius": 200, "log10_per_second": {"r²SCAN+rVV10": 6.2, "HSE06-D3(BJ)": 6.1, "rev-vdW-DF2": 6.9, "RPBE": 6.9}, "spread_in_decades": 0.8}, {"celsius": 300, "log10_per_second": {"r²SCAN+rVV10": 7.3, "HSE06-D3(BJ)": 7.2, "rev-vdW-DF2": 7.9, "RPBE": null}, "spread_in_decades": 0.7}, {"celsius": 400, "log10_per_second": {"r²SCAN+rVV10": 8.1, "HSE06-D3(BJ)": 8.0, "rev-vdW-DF2": 8.6, "RPBE": null}, "spread_in_decades": 0.6}]}]}, "notes": ["HSE06-D3(BJ)'s exact exchange is on VASP's coarser grid (PRECFOCK = Fast). "], "states": {"about": "All of these are r²SCAN+rVV10's, unless a key names another method. An atom's number is its place in the cell, and a bonded neighbour is any atom within about 1.3 times the sum of the covalent radii, which at a saddle can be a mere contact. Energies count from the surface before the step, with any arriving gas far away. An imaginary wavenumber is from DFT's curvature along a direction that the optimiser's model gave, so its size is roughly a lower limit. Stiff vibrations are the harmonic ones above 1300 cm⁻¹, of the atoms around the reacting bonds alone. A slab's gap and edges are those of the whole thin slab at its k-points, surface states and underside included, so they aren't the material's own. Where a molecule has no bound empty level, its LUMO is a state of its box. The dipole is the whole cell's, and is positive where its positive end is on top. Bader's charges are from VASP's smooth valence density, in basins that critic2 found, and in tests lay up to 0.23 e from those of our DFT code (about 6% of Si's, and 10% of H's). ", "in_order": [{"state": "the surface before the step", "is": "a minimum", "lengths_Å": {"Ta112–F114": 1.91}, "bonded_neighbours_Å": {"Ta112": "F113 1.84, F116 1.89, F115 1.90, F114 1.91, O98 1.91, O104 2.29", "F114": "Ta112 1.91"}, "bader_charges_e": {"Ta112": 3.14, "F114": -0.69}, "gap_eV": {"r²SCAN+rVV10": 5.0, "HSE06-D3(BJ)": 6.3}, "band_edges_from_the_vacuum_eV": {"r²SCAN+rVV10": {"highest_filled": -8.42, "lowest_empty": -3.42}, "HSE06-D3(BJ)": {"highest_filled": -9.36, "lowest_empty": -3.06}}, "dipole_e_Å": -0.36}, {"state": "the arriving gas", "is": "a molecule of AlC₆H₁₅", "lengths_Å": {"C119–Al117": 1.96}, "stiff_vibrations_per_cm": [1316, 1427, 2974, 3006, 3053], "bonded_neighbours_Å": {"Al117": "C126 1.96, C133 1.96, C119 1.96", "C119": "H123 1.10, H124 1.10, C118 1.53, Al117 1.96"}, "bader_charges_e": {"Al117": 2.22, "C119": -0.65}, "homo_lumo_gap_eV": {"r²SCAN+rVV10": 5.05, "HSE06-D3(BJ)": 5.73}}, {"state": "the adsorbed complex", "is": "a minimum off the path, the lowest that was found with the gas whole, which may lie at another site", "energy_eV": -1.34, "lengths_Å": {"C119–Al117": 2.0, "Al117–O106": 2.0, "Al117–H110": 2.5}, "stiff_vibrations_per_cm": [1319, 1442, 2988, 3024, 3041], "bonded_neighbours_Å": {"O106": "H110 0.97, Si83 1.66, Al117 2.00", "H110": "O106 0.97", "Al117": "C126 1.98, C133 1.99, C119 2.00, O106 2.00", "C119": "H123 1.10, H124 1.10, C118 1.54, Al117 2.00"}, "bader_charges_e": {"O106": -1.54, "H110": 0.71, "Al117": 2.29, "C119": -0.59, "sum over the atoms from the gas": 0.05}, "gap_eV": {"r²SCAN+rVV10": 2.35, "HSE06-D3(BJ)": 3.3}, "dipole_e_Å": -0.5, "other_bonds_since_the_reactants": "O106–Al117 formed"}, {"state": "the path's start", "is": "a minimum", "energy_eV": -0.82, "lengths_Å": {"Ta112–C119": 2.32, "Al117–F114": 1.8, "C119–Al117": 2.25, "Ta112–F114": 2.08}, "stiff_vibrations_per_cm": [1335, 1420, 2839, 3041, 3047], "bonded_neighbours_Å": {"Ta112": "F113 1.87, F115 1.88, F116 1.91, F114 2.08, O98 1.87, H124 2.20, C119 2.32", "F114": "Al117 1.80, Ta112 2.08", "Al117": "F114 1.80, C133 1.95, C126 1.95, C119 2.25", "C119": "H123 1.10, H124 1.12, C118 1.54, Al117 2.25, Ta112 2.32"}, "bader_charges_e": {"Ta112": 3.0, "F114": -0.82, "Al117": 2.3, "C119": -0.56, "sum over the atoms from the gas": 0.35}, "gap_eV": {"r²SCAN+rVV10": 2.8, "HSE06-D3(BJ)": 3.75}, "dipole_e_Å": 0.36, "other_bonds_since_the_reactants": "Ta112–H124 formed, and O104–Ta112 parted"}, {"state": "the saddle", "is": "a saddle", "energy_eV": -0.74, "lengths_Å": {"Ta112–C119": 2.22, "Al117–F114": 1.76, "C119–Al117": 2.69, "Ta112–F114": 2.15}, "angles_deg": {"Al117–C119–Ta112": 85, "F114–Ta112–C119": 81, "C119–Al117–F114": 76, "Ta112–F114–Al117": 117}, "stiff_vibrations_per_cm": [1335, 1408, 2844, 3003, 3068], "bonded_neighbours_Å": {"Ta112": "F113 1.87, F115 1.88, F116 1.92, F114 2.15, O98 1.89, C119 2.22", "F114": "Al117 1.76, Ta112 2.15", "Al117": "F114 1.76, C133 1.94, C126 1.94", "C119": "H123 1.09, H124 1.12, C118 1.53, Ta112 2.22"}, "bader_charges_e": {"Ta112": 2.98, "F114": -0.84, "Al117": 2.28, "C119": -0.41}, "gap_eV": {"r²SCAN+rVV10": 3.45, "HSE06-D3(BJ)": 4.46}, "dipole_e_Å": 0.33, "other_bonds_since_the_reactants": "O104–Ta112 parted"}, {"state": "the path's end", "is": "a minimum", "energy_eV": -1.35, "lengths_Å": {"Ta112–C119": 2.17, "Al117–F114": 1.8, "C119–Al117": 3.52, "Ta112–F114": 2.18}, "stiff_vibrations_per_cm": [1312, 1411, 2955, 3056, 3081], "bonded_neighbours_Å": {"Ta112": "F115 1.85, F113 1.86, F116 1.99, F114 2.18, O98 1.94, C119 2.17", "F114": "Al117 1.80, Ta112 2.18", "Al117": "F114 1.80, C126 1.95, C133 1.96, O107 1.99", "C119": "H123 1.09, H124 1.10, C118 1.53, Ta112 2.17"}, "bader_charges_e": {"Ta112": 2.97, "F114": -0.84, "Al117": 2.33, "C119": -0.41}, "gap_eV": {"r²SCAN+rVV10": 3.34, "HSE06-D3(BJ)": 4.33}, "dipole_e_Å": -0.18, "other_bonds_since_the_reactants": "O107–Al117 formed, and O104–Ta112 parted"}, {"state": "the surface after the step", "is": "a minimum", "lengths_Å": {"Ta112–C119": 2.11}, "stiff_vibrations_per_cm": [1313, 1393, 2984, 3048, 3071], "bonded_neighbours_Å": {"Ta112": "F115 1.87, F113 1.87, F116 1.95, O98 1.87, C119 2.11", "C119": "H123 1.10, H124 1.10, C118 1.53, Ta112 2.11"}, "bader_charges_e": {"Ta112": 2.85, "C119": -0.43}, "gap_eV": {"r²SCAN+rVV10": 4.42, "HSE06-D3(BJ)": 5.47}, "band_edges_from_the_vacuum_eV": {"r²SCAN+rVV10": {"highest_filled": -7.68, "lowest_empty": -3.26}, "HSE06-D3(BJ)": {"highest_filled": -8.36, "lowest_empty": -2.89}}, "dipole_e_Å": 0.03, "other_bonds_since_the_reactants": "O104–Ta112 parted"}, {"state": "the leaving gas", "is": "a molecule of AlC₄H₁₀F", "lengths_Å": {"Al117–F114": 1.66}, "bonded_neighbours_Å": {"F114": "Al117 1.66", "Al117": "F114 1.66, C133 1.95, C126 1.95"}, "bader_charges_e": {"F114": -0.86, "Al117": 2.29}, "homo_lumo_gap_eV": {"r²SCAN+rVV10": 5.5, "HSE06-D3(BJ)": 6.03}}]}, "structures": {"about": "Positions in Å of the reacting groups and the atoms that hold them, with the vacuum along +z. The slab is periodic in its plane, so two bonded atoms may be printed a cell apart. The minima and saddles are r²SCAN+rVV10's.", "the path's start": "O98 1.21 11.27 13.75; O107 -0.68 5.20 14.20; Ta112 1.21 10.99 15.60; F113 -0.53 11.47 16.07; F114 0.53 9.13 14.94; F115 1.85 12.70 16.07; F116 3.01 10.33 15.65; Al117 0.20 8.23 16.46; C118 0.17 9.80 18.79; C119 1.20 9.87 17.64; H120 0.64 10.07 19.74; H121 -0.67 10.46 18.60; H122 -0.24 8.79 18.92; H123 2.06 9.23 17.83; H124 1.66 10.89 17.75; C125 2.81 6.89 15.99; C126 1.47 6.77 16.72; H127 3.37 7.78 16.29; H128 3.46 6.03 16.17; H129 2.67 6.95 14.91; H130 0.94 5.86 16.39; H131 1.63 6.63 17.80; C132 -2.71 9.11 17.00; C133 -1.73 8.00 16.63; H134 -2.56 9.46 18.02; H135 -2.63 9.97 16.34; H136 -3.75 8.76 16.93; H137 -2.00 7.60 15.64; H138 -1.86 7.14 17.31", "the saddle": "O98 1.19 11.20 13.81; O107 -0.61 5.26 14.23; Ta112 1.20 10.96 15.69; F113 -0.60 11.28 16.08; F114 0.62 9.02 14.95; F115 1.67 12.71 16.18; F116 3.06 10.47 15.67; Al117 0.18 7.82 16.16; C118 0.20 9.47 18.59; C119 1.30 9.81 17.58; H120 0.56 9.53 19.62; H121 -0.66 10.13 18.49; H122 -0.18 8.44 18.48; H123 2.14 9.12 17.65; H124 1.75 10.78 17.93; C125 2.93 6.77 15.85; C126 1.63 6.61 16.64; H127 3.34 7.78 15.93; H128 3.71 6.08 16.19; H129 2.78 6.58 14.78; H130 1.23 5.60 16.51; H131 1.83 6.71 17.72; C132 -2.66 8.57 17.01; C133 -1.75 7.61 16.25; H134 -2.49 8.54 18.09; H135 -2.52 9.61 16.68; H136 -3.71 8.33 16.84; H137 -2.06 7.59 15.19; H138 -1.91 6.58 16.60", "the path's end": "O98 1.14 10.75 13.96; O107 -0.50 5.67 14.34; Ta112 1.60 10.27 15.77; F113 -0.02 10.56 16.64; F114 0.68 8.38 15.23; F115 2.31 11.89 16.34; F116 3.33 9.73 14.95; Al117 0.10 6.80 15.87; C118 1.50 8.74 18.55; C119 2.40 9.01 17.35; H120 2.03 8.20 19.34; H121 1.11 9.66 18.98; H122 0.63 8.13 18.28; H123 2.84 8.09 16.96; H124 3.26 9.63 17.65; C125 2.76 5.61 15.49; C126 1.60 5.72 16.48; H127 3.22 6.59 15.29; H128 3.56 4.95 15.84; H129 2.43 5.22 14.52; H130 1.19 4.71 16.66; H131 1.97 6.05 17.46; C132 -2.04 7.86 17.80; C133 -1.73 7.05 16.54; H134 -1.58 7.42 18.69; H135 -1.67 8.89 17.72; H136 -3.12 7.92 17.99; H137 -2.28 7.49 15.69; H138 -2.16 6.04 16.65"}, "notes_on_the_results": {"doubts": ["The path's start lies 0.52 eV above the adsorbed complex. No path up to it was converged, so a higher saddle may lie there. Or a much easier way may start from that complex.", "One of the potential's lowest adsorbed complexes reacted as DFT relaxed it, by this step or another, so there may be a way with no barrier, or a deeper well before the saddle.", "This path's product lies 0.5 eV above the lowest that was found in r²SCAN+rVV10, so the rise to it is this path's alone, and the step's may be far lower."]}, "run_times": ["search for the lowest product with the learned potential PET-MAD and D3(BJ), 2 runs (118 to 138 atoms): 624 to 775 s each on 16 vCPUs (AMD EPYC, Intel Xeon).", "first guesses at the step's saddles with the learned potential PET-MAD and D3(BJ), 2 runs (118 to 138 atoms): 335 to 743 s each on 16 vCPUs (AMD EPYC, Intel Xeon).", "relaxations with a learned potential, and not DFT, 3 runs (116 to 138 atoms): 18 to 49 s each on one shared H100.", "checks of the proposed structures with the learned potential PET-MAD and D3(BJ), 3 runs (118 to 138 atoms): 32 to 615 s each on 8 vCPUs (AMD EPYC, Intel Xeon).", "search for the step's paths with the learned potential PET-MAD and D3(BJ) (138 atoms): 9,322 s on 16 vCPUs (AMD EPYC).", "searches for saddles and their ends with a learned potential, and not DFT, 3 runs (138 atoms): 33 to 463 s each on one shared H100.", "single points of a molecule or a capped cluster in HSE06-D3(BJ), ωB97M-V, r²SCAN+rVV10, in a triple-zeta basis, in PySCF (22 atoms): 97 s on 8 vCPUs (AMD EPYC)."]}